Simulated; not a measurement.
{"material": "In(101) on TiN(001) (rock salt structure)", "family": "metal films on conducting carbides and nitrides", "design": {"metal": "In(101)", "substrate": "TiN(001)"}, "interface": "In(101) on TiN(001) (rock salt structure)", "metal_structure": "body-centred tetragonal", "model": "A clean film on a clean face, at 0 K. It is strained to a common cell with at least six of its atoms to a layer, and never to a smaller one or a multiple of that, even where the two lattices match, so it usually meets the face at many different sites. The work of adhesion is the work to part them, or twice the metal's surface energy if that is less. The contact angle follows from it by the Young–Dupré equation.", "method": "r²SCAN+rVV10 with PAW at 450 eV, in the DFT code. The learned potential PET-MAD searched for the face's reconstruction and the film's placing, and DFT relaxed the lowest that it found, with the ceramic's lower half held and the film's outer layers rigid. There is no dipole correction. Each material's crystal and surface energy, and an insulator's band edges, were calculated once beforehand, and aren't among this design's timed runs.", "check_against_measurements": {"summary": "The work of adhesion was compared with published wetting, mostly read at second hand (Samsonov 1980, Xiao 1996, Nicholas 1998, Frage 2002, and others). Nearly all is of liquid drops, whose works were divided by 0.78, the median ratio of the liquids' measured tensions to the calculated surface energies. Only six pairs on these crystals were scored, too few for a verdict. Changes between Ag, Cu, Co and Ni on TiN were 0.89 J/m² off, against 1.68 for predicting none. The one change of substrate was 2.7 J/m² off, against a single doubtful angle for Co on ZrN, so the least change is supported only for a change of metal. On TiN and TiC, Ag, Cu, Co and Sn came out 0.5 to 1.2 J/m² too high. Pairs that reacted in the laboratory or were disputed were left out, though some are allowed here, such as Co on TiC. The angle was not scored, and the height is unchecked. Those six are all on the rock salt structure. Two that were found later, Cu on Mo₂C and Ag on Ti₂SnC, were missed by 0.1 and 0.2 J/m². The second was calculated to wet fully, so its value is just twice silver's surface energy. The other structures are unchecked, as are films of Sb, Bi and compounds.", "properties": {"work of adhesion": {"bar": "missed, with an error in a change of 1.30 J/m² where at most 0.45 was allowed, on 4 independent changes where 8 were needed", "least_change_taken_as_resolved": "1.5 J/m²"}}}, "work_of_adhesion_J_per_m2": 1.03, "work_to_part_J_per_m2": 1.04, "work_to_part_before_sides_relax_J_per_m2": 1.23, "work_to_part_by_PET_MAD_J_per_m2": 0.45, "contact_angle_degrees": 0, "metal_surface_energy_J_per_m2": 0.52, "ceramic_surface_energy_mean_of_both_faces_J_per_m2": 1.86, "first_layer_above_highest_ceramic_atom_angstrom": 2.95, "first_layer_to_nearest_ceramic_atom": {"In–Ti": {"least_angstrom": 3.04, "mean_angstrom": 3.1}, "In–N": {"least_angstrom": 3.23, "mean_angstrom": 3.4}}, "area_angstrom2": 107.1, "film_principal_strains": [0.0154, 0.0096], "angle_as_laid_between_film_shortest_in_plane_bond_and_face_shortest_repeat_degrees": 0.0, "k_mesh": [4, 2, 1], "structure_relaxed_by_PET_MAD": {"cell_angstrom": [[-5.975, 0.0, 0.0], [-2.988, -17.926, 0.0], [0.0, 0.0, 28.336]], "elements": ["Ti", "Ti", "Ti", "Ti", "Ti", "Ti", "Ti", "Ti", "Ti", "Ti", "Ti", "Ti", "N", "N", "N", "N", "N", "N", "N", "N", "N", "N", "N", "N", "Ti", "Ti", "Ti", "Ti", "Ti", "Ti", "Ti", "Ti", "Ti", "Ti", "Ti", "Ti", "N", "N", "N", "N", "N", "N", "N", "N", "N", "N", "N", "N", "Ti", "Ti", "Ti", "Ti", "Ti", "Ti", "Ti", "Ti", "Ti", "Ti", "Ti", "Ti", "N", "N", "N", "N", "N", "N", "N", "N", "N", "N", "N", "N", "Ti", "Ti", "Ti", "Ti", "Ti", "Ti", "Ti", "Ti", "Ti", "Ti", "Ti", "Ti", "N", "N", "N", "N", "N", "N", "N", "N", "N", "N", "N", "N", "In", "In", "In", "In", "In", "In", "In", "In", "In", "In", "In", "In", "In", "In", "In", "In", "In", "In", "In", "In", "In", "In", "In", "In", "In", "In", "In", "In", "In", "In", "In", "In", "In", "In", "In", "In", "In", "In", "In", "In", "In", "In", "In", "In"], "positions_angstrom": [[-4.482, -13.445, 5.66], [-4.482, -10.457, 5.66], [-4.482, -7.47, 5.66], [-4.482, -4.482, 5.66], [-4.482, -1.494, 5.66], [-7.469, -13.445, 5.66], [-7.469, -10.457, 5.66], [-1.494, -7.47, 5.66], [-1.494, -4.482, 5.66], [-1.494, -1.494, 5.66], [-4.482, -16.432, 5.66], [-7.469, -16.432, 5.66], [-5.976, -11.951, 5.5], [-5.976, -8.963, 5.5], [-5.976, -5.976, 5.5], [-5.976, -2.988, 5.5], [-0.0, -0.0, 5.5], [-2.988, -11.951, 5.5], [-2.988, -8.963, 5.5], [-2.988, -5.976, 5.5], [-2.988, -2.988, 5.5], [-2.988, -0.0, 5.5], [-5.976, -14.938, 5.5], [-2.988, -14.938, 5.5], [-5.975, -14.938, 7.657], [-5.975, -11.95, 7.657], [-5.975, -8.963, 7.657], [-5.975, -5.975, 7.657], [-5.975, -2.988, 7.657], [-2.988, -14.938, 7.657], [-2.988, -11.95, 7.657], [-2.988, -8.963, 7.657], [-2.988, -5.975, 7.657], [-2.988, -2.988, 7.657], [-2.988, 0.0, 7.657], [0.0, 0.0, 7.657], [-4.482, -13.444, 7.657], [-4.482, -10.457, 7.657], [-4.482, -7.469, 7.657], [-4.482, -4.482, 7.657], [-4.482, -1.494, 7.657], [-7.469, -13.444, 7.657], [-7.469, -10.457, 7.657], [-1.494, -7.469, 7.657], [-1.494, -4.482, 7.657], [-1.494, -1.494, 7.657], [-4.482, -16.432, 7.657], [-7.469, -16.432, 7.657], [-4.483, -13.442, 9.754], [-4.483, -10.455, 9.754], [-4.484, -7.467, 9.754], [-4.484, -4.479, 9.754], [-4.484, -1.491, 9.754], [-7.469, -13.442, 9.754], [-7.469, -10.455, 9.755], [-1.493, -7.467, 9.755], [-1.493, -4.478, 9.754], [-1.493, -1.491, 9.754], [-4.482, -16.429, 9.754], [-7.47, -16.43, 9.754], [-5.974, -11.95, 9.81], [-5.974, -8.962, 9.811], [-5.974, -5.974, 9.811], [-5.974, -2.987, 9.81], [0.002, 0.001, 9.809], [-2.986, -11.951, 9.803], [-2.986, -8.963, 9.801], [-2.986, -5.974, 9.801], [-2.986, -2.986, 9.802], [-2.986, 0.002, 9.803], [-5.974, -14.937, 9.807], [-2.986, -14.938, 9.806], [-5.976, -14.944, 11.833], [-5.976, -11.956, 11.838], [-5.976, -8.966, 11.839], [-5.975, -5.973, 11.839], [-5.976, -2.981, 11.838], [-2.988, -14.931, 11.83], [-2.987, -11.947, 11.826], [-2.988, -8.961, 11.823], [-2.988, -5.974, 11.823], [-2.987, -2.988, 11.824], [-2.987, -0.003, 11.826], [-0.001, 0.008, 11.836], [-4.478, -13.442, 11.896], [-4.477, -10.454, 11.896], [-4.476, -7.467, 11.897], [-4.476, -4.48, 11.897], [-4.477, -1.493, 11.896], [-7.47, -13.444, 11.897], [-7.472, -10.456, 11.897], [-1.498, -7.467, 11.897], [-1.498, -4.479, 11.897], [-1.496, -1.491, 11.897], [-4.481, -16.429, 11.895], [-7.467, -16.432, 11.896], [-8.936, -12.384, 14.955], [-5.955, -10.822, 14.92], [-8.962, -9.14, 14.976], [-8.909, -15.649, 14.94], [-5.926, -14.101, 14.939], [-8.931, -18.932, 14.928], [-5.938, -17.374, 14.951], [-8.951, -22.217, 14.896], [-11.943, -20.631, 14.972], [-5.964, -7.55, 14.891], [-11.952, -23.852, 14.986], [-7.714, -10.738, 17.527], [-4.738, -9.177, 17.549], [-7.703, -7.514, 17.526], [-7.71, -13.976, 17.529], [-10.706, -12.464, 17.541], [-7.712, -17.24, 17.538], [-10.696, -15.738, 17.531], [-7.726, -20.523, 17.545], [-10.703, -18.988, 17.527], [-7.724, -23.812, 17.552], [-10.694, -22.217, 17.527], [-9.476, -10.784, 20.136], [-6.489, -9.154, 20.136], [-9.476, -7.525, 20.136], [-9.476, -14.043, 20.136], [-6.489, -12.414, 20.136], [-9.476, -17.302, 20.136], [-6.489, -15.673, 20.136], [-9.476, -20.562, 20.136], [-6.489, -18.932, 20.136], [-9.476, -23.821, 20.136], [-12.464, -22.191, 20.136], [-8.287, -12.414, 22.836], [-5.299, -10.784, 22.836], [-8.287, -9.154, 22.836], [-8.287, -15.673, 22.836], [-5.299, -14.043, 22.836], [-8.287, -18.932, 22.836], [-11.275, -17.302, 22.836], [-8.287, -22.191, 22.836], [-11.275, -20.562, 22.836], [-5.299, -7.525, 22.836], [-11.275, -23.821, 22.836]]}, "structure_relaxed_by_DFT": {"cell_angstrom": [[-5.975, 0.0, 0.0], [-2.988, -17.926, 0.0], [0.0, 0.0, 28.336]], "elements": ["Ti", "Ti", "Ti", "Ti", "Ti", "Ti", "Ti", "Ti", "Ti", "Ti", "Ti", "Ti", "N", "N", "N", "N", "N", "N", "N", "N", "N", "N", "N", "N", "Ti", "Ti", "Ti", "Ti", "Ti", "Ti", "Ti", "Ti", "Ti", "Ti", "Ti", "Ti", "N", "N", "N", "N", "N", "N", "N", "N", "N", "N", "N", "N", "Ti", "Ti", "Ti", "Ti", "Ti", "Ti", "Ti", "Ti", "Ti", "Ti", "Ti", "Ti", "N", "N", "N", "N", "N", "N", "N", "N", "N", "N", "N", "N", "Ti", "Ti", "Ti", "Ti", "Ti", "Ti", "Ti", "Ti", "Ti", "Ti", "Ti", "Ti", "N", "N", "N", "N", "N", "N", "N", "N", "N", "N", "N", "N", "In", "In", "In", "In", "In", "In", "In", "In", "In", "In", "In", "In", "In", "In", "In", "In", "In", "In", "In", "In", "In", "In", "In", "In", "In", "In", "In", "In", "In", "In", "In", "In", "In", "In", "In", "In", "In", "In", "In", "In", "In", "In", "In", "In"], "positions_angstrom": [[-4.482, -13.445, 5.66], [-4.482, -10.457, 5.66], [-4.482, -7.47, 5.66], [-4.482, -4.482, 5.66], [-4.482, -1.494, 5.66], [-7.469, -13.445, 5.66], [-7.469, -10.457, 5.66], [-1.494, -7.47, 5.66], [-1.494, -4.482, 5.66], [-1.494, -1.494, 5.66], [-4.482, -16.432, 5.66], [-7.469, -16.432, 5.66], [-5.976, -11.951, 5.5], [-5.976, -8.963, 5.5], [-5.976, -5.976, 5.5], [-5.976, -2.988, 5.5], [-0.0, -0.0, 5.5], [-2.988, -11.951, 5.5], [-2.988, -8.963, 5.5], [-2.988, -5.976, 5.5], [-2.988, -2.988, 5.5], [-2.988, -0.0, 5.5], [-5.976, -14.938, 5.5], [-2.988, -14.938, 5.5], [-5.975, -14.938, 7.657], [-5.975, -11.95, 7.657], [-5.975, -8.963, 7.657], [-5.975, -5.975, 7.657], [-5.975, -2.988, 7.657], [-2.988, -14.938, 7.657], [-2.988, -11.95, 7.657], [-2.988, -8.963, 7.657], [-2.988, -5.975, 7.657], [-2.988, -2.988, 7.657], [-2.988, 0.0, 7.657], [0.0, 0.0, 7.657], [-4.482, -13.444, 7.657], [-4.482, -10.457, 7.657], [-4.482, -7.469, 7.657], [-4.482, -4.482, 7.657], [-4.482, -1.494, 7.657], [-7.469, -13.444, 7.657], [-7.469, -10.457, 7.657], [-1.494, -7.469, 7.657], [-1.494, -4.482, 7.657], [-1.494, -1.494, 7.657], [-4.482, -16.432, 7.657], [-7.469, -16.432, 7.657], [-4.478, -13.444, 9.762], [-4.478, -10.457, 9.763], [-4.478, -7.469, 9.764], [-4.478, -4.482, 9.763], [-4.477, -1.494, 9.762], [-7.464, -13.445, 9.761], [-7.464, -10.457, 9.762], [-1.488, -7.469, 9.762], [-1.488, -4.481, 9.762], [-1.489, -1.493, 9.761], [-4.478, -16.431, 9.761], [-7.465, -16.432, 9.761], [-5.971, -11.95, 9.81], [-5.971, -8.962, 9.814], [-5.971, -5.975, 9.814], [-5.971, -2.988, 9.812], [0.004, -0.001, 9.808], [-2.984, -11.952, 9.8], [-2.984, -8.964, 9.799], [-2.983, -5.975, 9.798], [-2.983, -2.987, 9.799], [-2.983, 0.001, 9.802], [-5.971, -14.937, 9.806], [-2.983, -14.94, 9.804], [-5.968, -14.939, 11.85], [-5.969, -11.952, 11.856], [-5.969, -8.963, 11.861], [-5.968, -5.972, 11.861], [-5.968, -2.984, 11.857], [-2.98, -14.938, 11.846], [-2.979, -11.952, 11.843], [-2.98, -8.965, 11.841], [-2.978, -5.976, 11.841], [-2.978, -2.989, 11.841], [-2.98, -0.0, 11.845], [0.007, 0.002, 11.852], [-4.47, -13.443, 11.872], [-4.466, -10.456, 11.873], [-4.464, -7.468, 11.872], [-4.465, -4.481, 11.872], [-4.468, -1.495, 11.872], [-7.464, -13.447, 11.873], [-7.468, -10.459, 11.873], [-1.494, -7.47, 11.872], [-1.493, -4.481, 11.872], [-1.49, -1.493, 11.872], [-4.474, -16.43, 11.872], [-7.46, -16.434, 11.873], [-8.898, -12.376, 14.865], [-5.906, -10.771, 14.774], [-8.905, -9.127, 14.876], [-8.895, -15.647, 14.836], [-5.901, -14.043, 14.812], [-8.901, -18.926, 14.799], [-5.899, -17.318, 14.849], [-8.905, -22.194, 14.766], [-11.88, -20.579, 14.869], [-5.922, -7.518, 14.757], [-11.891, -23.819, 14.877], [-7.68, -10.758, 17.359], [-4.712, -9.205, 17.366], [-7.676, -7.528, 17.359], [-7.689, -14.002, 17.362], [-10.685, -12.487, 17.366], [-7.695, -17.264, 17.363], [-10.68, -15.75, 17.364], [-7.698, -20.544, 17.364], [-10.672, -18.996, 17.362], [-7.699, -23.837, 17.365], [-10.664, -22.228, 17.36], [-9.563, -10.789, 19.85], [-6.576, -9.159, 19.85], [-9.563, -7.53, 19.85], [-9.563, -14.048, 19.85], [-6.576, -12.419, 19.85], [-9.563, -17.307, 19.85], [-6.576, -15.678, 19.85], [-9.563, -20.567, 19.85], [-6.576, -18.937, 19.85], [-9.563, -23.826, 19.85], [-12.551, -22.196, 19.85], [-8.374, -12.419, 22.549], [-5.386, -10.789, 22.549], [-8.374, -9.159, 22.549], [-8.374, -15.678, 22.549], [-5.386, -14.048, 22.549], [-8.374, -18.937, 22.549], [-11.362, -17.307, 22.549], [-8.374, -22.196, 22.549], [-11.362, -20.567, 22.549], [-5.386, -7.53, 22.549], [-11.362, -23.826, 22.549]]}, "work_of_adhesion_is_capped": "The calculated work to part is larger than the metal's own work of cohesion, so the work of adhesion is the latter. The work to part is the interface's, and a margin of under about 0.1 J/m² doesn't settle which would break first.", "run_times": ["search of a film's placings with PET-MAD (140 atoms): 151 s on 16 vCPUs (AMD EPYC).", "r²SCAN+rVV10 relaxation of a slab, 5 runs (44 to 140 atoms): 50 to 380 s each on 16 vCPUs (AMD EPYC, Intel Xeon)."]}